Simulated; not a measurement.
{"formula": "BaNp4O12", "space_group": "C2/m", "property": "magnetic ground state among collinear orders", "method": {"name": "r²SCAN+U (U = 1 eV on Np)", "program": "dft", "known_error": "Our tests don't give its error for the magnetic order of a compound of Np or Pu, and it can choose the wrong order, or give one to a crystal that really has none."}, "notes": ["The moments are spins alone, and a site's is that within a sphere whose radius is about 0.4 of its atom's shortest bond.", "A label such as Np2 counts that element's sites, in the structure's order.", "The values with spin–orbit coupling rest on a further run, with no atom moved and the spins started along c. All the others leave it out. A small change in an actinide's spin doesn't show that the coupling matters little.", "The moments on neptunium are the spins alone, without the orbital moment, which opposes the spin and is usually as large or larger. The real moments on neptunium, and their order, may be quite different, or they may vanish.", "With spin–orbit coupling a gap in r²SCAN+U is usually too narrow, so it needn't be nearer the real one than the gap without.", "With a U, an order of the f orbitals can distort a crystal far more than it really does."], "caution": "Some of these results are doubtful; see the notes after them.", "structure": {"cell": {"a": 11.909, "b": 8.419, "c": 8.434, "beta": 134.17}, "sites": [["Ba", "2a", 0, 0, 0], ["Np", "4e", 0.25, 0.25, 0], ["Np", "4f", 0.25, 0.25, 0.5], ["O", "4i", 0.2215, 0, 0.4637], ["O", "4i", 0.24, 0, 0.0047], ["O", "8j", 0.0279, 0.2489, 0.7813], ["O", "8j", 0.2329, 0.2439, 0.2464]], "relaxed_in": "r²SCAN+U (U = 1 eV on Np)", "starting_structure": "a calculated one from the Alexandria database"}, "values": {"magnetic_order": "antiferromagnetic", "kind_of_order_is_decided_in_this_method": true, "net_moment_μB_per_formula_unit": 0.0, "site_moments_μB": {"Np2": [1.76, -1.76], "Np1": [0.98, -0.98], "O3": [0.05, -0.05], "O4": [0.05, -0.05]}, "with_spin_orbit": {"sizes_of_spin_moments_μB": {"Np": {"from": 0.9, "to": 1.65}}}, "without_it_on_the_same_k_points": {"sizes_of_spin_moments_μB": {"Np": {"from": 0.98, "to": 1.76}}}, "list_of_orders": [{"order": "the ground state's order (spins opposed in all of the Np2–Np2 pairs at 4.21 Å, all of the Np1–Np1 pairs at 4.21 Å, all of the Np1–Np2 pairs at 4.22 Å, none at 4.27 Å and all of the Np2–Np2 pairs at 5.95 Å)", "energy_meV_per_magnetic_atom": -16.7}, {"order": "spins opposed in all of the Np2–Np2 pairs at 4.21 Å, all of the Np1–Np1 pairs at 4.21 Å, all of the Np1–Np2 pairs at 4.22 Å, all at 4.27 Å and none of the Np2–Np2 pairs at 5.95 Å", "energy_meV_per_magnetic_atom": -15.7}, {"order": "spins opposed in all of the Np2–Np2 pairs at 4.21 Å, all of the Np1–Np1 pairs at 4.21 Å, half of the Np1–Np2 pairs at 4.22 Å, half at 4.27 Å and none of the Np2–Np2 pairs at 5.95 Å", "energy_meV_per_magnetic_atom": -11.1}, {"order": "parallel spins", "energy_meV_per_magnetic_atom": 0}]}, "ground_state": {"method": "r²SCAN+U", "program": "dft", "energy_above_hull_meV_per_atom": 92}, "notes_on_the_results": {"notes": ["By their coarse meshes of k-points, the list's energies can be several meV off.", "The crystal's relaxation began in space group Im-3m with 17 atoms in the primitive cell, and didn't keep that symmetry.", "Spins are opposed in all of the Np1–Np1 pairs at 4.21 Å and in all of the Np2–Np2 pairs at 4.21 Å. The spins form alternating (1 1 −1) layers, 3.0 Å apart. In the usual cubic axes of the undistorted crystal, they are (110) layers. The pairs that O bridges at over 140° are Np–O–Np at 4.21 Å (166 to 172°), all opposed; and Np–O–Np at 4.27 Å (178°), all parallel.", "This is the lowest state found from 19 collinear starts. The list's distances and energies, per Np, are from rougher runs with fewer k-points, on the structure relaxed from parallel spins. With the full k-points, and relaxed only where that promised a gain, this state lies 16.8 meV per Np below parallel spins. Relaxing this order promised next to no gain, so its structure is the one to which the parallel start relaxed. The list leaves out further states, from −11.0 up.", "The electrons with a U may settle in several states, and this is the lowest that a search found in this cell. The orbitals with a U have less symmetry than the starting structure, and the atoms were free to follow."]}}